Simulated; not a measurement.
{"formula": "La2NiPdZn4", "space_group": "Amm2", "property": "plasma frequency and Fermi velocity", "method": {"name": "r²SCAN", "program": "The DFT code and BoltzTraP2 26.3.1", "known_error": "In our tests on 28 metals, its plasma frequencies missed the measured ones by 13% in the median and were mostly too high, most of all in the magnets Fe and FeSn, at 1.7 and 2.6 times the measured."}, "notes": ["BoltzTraP2 interpolated the bands from 1615 irreducible k-points. The sums over the Fermi surface are at 300 K, without spin–orbit coupling. The plasma frequency is Drude's, unscreened. All electrons are taken to have one mean free path λ, which isn't calculated. Correlations that make electrons heavier are left out."], "structure": {"cell": {"a": 7.471, "b": 4.175, "c": 9.885}, "sites": [["La", "2a", 0, 0, 0], ["La", "2b", 0.5, 0, 0.1182], ["Ni", "2a", 0, 0, 0.2688], ["Pd", "2b", 0.5, 0, 0.84], ["Zn", "4c", 0.1849, 0, 0.7142], ["Zn", "4c", 0.2934, 0, 0.3973]], "relaxed_in": "r²SCAN", "starting_structure": "a calculated one from the Open Quantum Materials Database"}, "values": {"plasma_frequency_eV": 3.98, "rms_fermi_velocity_1e5_m_per_s": 5.15, "resistivity_times_mean_free_path_1e-16_ohm_m2": 16.6, "lowest_plasma_frequency_eV": 3.09, "highest_plasma_frequency_eV": 4.85, "resistivity_times_mean_free_path_along_best_axis_1e-16_ohm_m2": 11.7, "resistivity_times_mean_free_path_along_worst_axis_1e-16_ohm_m2": 25.7}, "ground_state": {"method": "r²SCAN", "program": "dft", "energy_above_hull_meV_per_atom": 6, "magnetic_order": "none"}, "notes_on_the_results": {"notes": ["The plasma frequency is 4.85 eV along b, 3.79 along a and 3.09 along c, with a root mean square of 3.98. On their own k-mesh, these sums have 0.44 states per eV and atom at the Fermi level.", "The resistivity times λ is 11.7 × 10⁻¹⁶ Ω m² along b, 17.8 along a and 25.7 along c, with a harmonic mean of 16.6."]}, "run_times": {"this_property": ["r²SCAN single point with band energies (8 atoms, 288 k-points, bands at 102 k-points): 33 s on 4 vCPUs (AMD EPYC).", "r²SCAN single point with band energies, 6 runs (8 atoms, 288 k-points): from 18 s (bands at 248 k-points) to 45 s (bands at 1,615 k-points) on 16 vCPUs (AMD EPYC), summing to 2.6 min.", "BoltzTraP2, band interpolation and Boltzmann transport, 4 runs (8 atoms, 5 bands): from 5 s (102 irreducible k-points) to 17 s (1,615 irreducible k-points) on 4 vCPUs (AMD EPYC), summing to 35 s.", "Together these used 46 vCPU-minutes."]}}